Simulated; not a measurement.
{"formula": "HgZn2S3", "space_group": "Fdd2", "property": "point defect", "of": {"defect": "S on Zn's site", "site": ["Zn", "8a", 0, 0, 0.9994]}, "method": {"name": "HSE06 supercell at one k-point, with the atoms held where r²SCAN left them after a search in PBEsol, and corrected for its size", "program": "VASP 6.6.1, with our DFT code for the band gap and the permittivities, and pydefect 0.10.1 for the correction"}, "notes": ["Only the nearest neighbours are listed, so longer bonds may be left out.", "The remaining notes are on the crystal's structure and ground state.", "The gap in r²SCAN is typically 20 to 30% too narrow, by our tests."], "values": {"host_band_gap_eV": 2.11, "stable_charges": [2, 1, 0, -2], "further_charges_may_be_stable": true, "transition_levels": [{"charges": "+2/+1", "above_valence_band_eV": 0.34, "below_conduction_band_eV": 1.77}, {"charges": "+1/0", "above_valence_band_eV": 0.89, "below_conduction_band_eV": 1.22}, {"charges": "0/-2", "above_valence_band_eV": 1.69, "below_conduction_band_eV": 0.41}]}, "structure": {"cell": {"a": 7.88, "b": 23.652, "c": 11.056}, "sites": [["Hg", "16b", 0.0033, 0.1707, 0], ["Zn", "8a", 0, 0, 0.4993], ["Zn", "8a", 0, 0, 0.9994], ["Zn", "16b", 0.0003, 0.165, 0.4996], ["S", "16b", 0.0012, 0.2584, 0.1338], ["S", "16b", 0.0161, 0.4207, 0.6224], ["S", "16b", 0.0174, 0.0824, 0.617]], "relaxed_in": "r²SCAN", "starting_structure": "a calculated one from the Alexandria database"}, "ground_state": {"method": "r²SCAN", "program": "our DFT code", "energy_above_hull_meV_per_atom": 21, "magnetic_order": "none"}, "notes_on_the_results": {"notes": ["Charges from +4 to −2 were calculated, in a supercell of 72 atoms whose images lie 11.1 Å apart. There, at one mean-value k-point, away from Γ, VASP relaxed 29 defect structures with PBEsol, and then, with r²SCAN, the best at each charge that the defect held. A relaxation stops, often at its first step in the second functional, once it is predicted to gain under 4 meV more in the first or 8 meV in the second, and that gain is counted. One that runs out of steps may have up to 50 meV left. The size correction (after Kumagai and Oba) uses a static permittivity of 11.5 to 12.2 by axis. Of three sites it is on the one that is lowest at a charge of +4, by 0.11 and 0.46 eV in PBEsol. Its other charges were started only there, and on another site its levels may differ.", "VASP then ran HSE06 on five of the defect's structures and on the perfect cell, with the atoms held. Those are the states that were stable in r²SCAN or might become so, and the hybrid hasn't tested any other charge. The valence-band top is the perfect cell's highest level, moved by r²SCAN's step from its k-point to the true top, and the gap of 2.1 eV is HSE06's by our DFT code. These values leave out spin–orbit coupling, which hardly changes the ground state's gap.", "As the Fermi level rises through the gap, the defect's charge goes from +2 to +1, then 0, then −2. (+2/+1) lies 0.34 eV above the valence-band top and 1.77 eV below the conduction-band bottom. (+1/0) lies 0.89 eV above the valence-band top and 1.22 eV below the conduction-band bottom. (0/−2) lies 1.69 eV above the valence-band top and 0.41 eV below the conduction-band bottom. It takes more than one electron at once, but there the charge −1 lies 0.07 eV higher, so near that a negative U isn't shown.", "Counting from the valence-band top, the study from r²SCAN's energies, in the same gap, has (+2/+1) at 0.46 eV; (+1/0) at 0.92 eV; (0/−1) at 1.61 eV; (−1/−2) at 1.63 eV.", "At a charge of +2, it has 2 S at 2.04 Å, where Zn had 4 S at 2.32 to 2.35 Å (of which 2 S are now 2.71 Å away), and lies 0.3 Å off the site. At a charge of +1, with one unpaired electron and 57% of the atoms' spin on two S, it has 2 S at 2.06 Å, where Zn had 4 S at 2.32 to 2.35 Å (of which 2 S are now 2.91 Å away), and lies 0.5 Å off the site. At a charge of 0, it has 2 S at 2.16 to 2.19 Å, where Zn had 4 S at 2.32 to 2.35 Å (of which 2 S are now 2.66 to 3.29 Å away), and lies 0.9 Å off the site. At a charge of −2, it has 1 S at 2.06 Å and 1 Hg at 2.48 Å, where Zn had 4 S at 2.32 to 2.35 Å (of which 3 S are now 3.04 to 3.28 Å away), and lies 1.6 Å off the site, and one S atom has moved 1.0 Å away from the defect's site."], "on_the_method": {"known_error": "This sort of defect wasn't checked systematically, but donors' levels deeper than 0.1 eV were 0.3 eV from measured ones on average, and anion vacancies' 0.5 eV."}}, "run_times": {"this_property": ["Our DFT code, r²SCAN single point (24 atoms, 25 k-points): 24 s on 4 vCPUs (AMD EPYC).", "Our DFT code, HSE06 single point (24 atoms, 32 k-points): 2.3 min on 32 vCPUs (AMD EPYC).", "Our DFT code, r²SCAN single point with band energies (24 atoms, 48 k-points, bands at 4 k-points): 37 s on 4 vCPUs (AMD EPYC).", "Our DFT code, r²SCAN DFPT Γ-point phonons, permittivity and Born charges with their ground state (24 atoms, 48 k-points, further k-points of its own for the field's response): 6.1 min on 16 vCPUs (AMD EPYC).", "pydefect, finite-size charge corrections, 31 runs: 2 to 4 s each on 4 vCPUs, summing to 79 s.", "Its runs, timed or not, include those on the perfect crystal, and the semilocal search for the defect's structures."]}}